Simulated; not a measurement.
{"formula": "LaAsO4", "space_group": "I4_1/a", "property": "point defect", "of": {"defect": "As vacancy"}, "method": {"name": "HSE06 supercell at one k-point, with the atoms held where r²SCAN left them after a search in PBEsol, and corrected for its size", "program": "VASP 6.6.1, with our DFT code for the band gap and the permittivities, and pydefect 0.10.1 for the correction"}, "notes": ["Charges from +3 to −5 were calculated, in a supercell of 60 atoms whose images lie 10.1 Å apart. There, at one mean-value k-point, away from Γ, VASP relaxed 61 defect structures with PBEsol, and then, with r²SCAN, the best at each charge that the defect held. A relaxation stops, often at its first step in the second functional, once it is predicted to gain under 4 meV more in the first or 8 meV in the second, and that gain is counted. One that runs out of steps may have up to 50 meV left. The size correction (after Kumagai and Oba) uses a static permittivity of 12.6 to 15.5 by axis.", "Each charge's spin was chosen at a k-point that splits degenerate levels, and in PBEsol unless another came close there, so a higher one may be the true one. Only the nearest neighbours are listed, so longer bonds may be left out.", "The remaining notes are on the crystal's structure and ground state.", "A real form can lie above another if it is made at high pressure or temperature. DFT can also misrank two forms, as r²SCAN puts rutile above anatase, and hcp Co above bcc.", "The gap in r²SCAN is typically 20 to 30% too narrow, by our tests."], "caution": "Some of these results are doubtful; see the notes after them.", "structure": {"origin_choice": 2, "cell": {"a": 5.189, "c": 11.881}, "sites": [["La", "4a", 0, 0.25, 0.125], ["As", "4b", 0, 0.25, 0.625], ["O", "16f", 0.129, 0.0061, 0.7014]], "relaxed_in": "r²SCAN", "starting_structure": "a calculated one from the Materials Project"}, "values": {"host_band_gap_eV": 6.28, "stable_charges": null, "transition_levels": [{"charges": "+3/+2", "above_valence_band_eV": 0.94, "below_conduction_band_eV": 5.34}, {"charges": "+2/+1", "above_valence_band_eV": 1.87, "below_conduction_band_eV": 4.41}, {"charges": "+1/0", "above_valence_band_eV": 2.81, "below_conduction_band_eV": 3.47}, {"charges": "0/-2", "above_valence_band_eV": null, "below_conduction_band_eV": null}, {"charges": "-2/-5", "above_valence_band_eV": 3.42, "below_conduction_band_eV": 2.86}]}, "ground_state": {"method": "r²SCAN", "program": "our DFT code", "energy_above_hull_meV_per_atom": 8, "magnetic_order": "none"}, "notes_on_the_results": {"notes": ["VASP then ran HSE06 on nine of the defect's structures and on the perfect cell, with the atoms held. Those are the states that were stable in r²SCAN or might become so, and the hybrid hasn't tested any other charge. The valence-band top is the perfect cell's highest level, moved by r²SCAN's step from its k-point to the true top, and the gap of 6.3 eV is HSE06's by our DFT code.", "At a charge of −1 its lowest structure was run only without spin, between two states that have spin. So a lower state there may have been missed, and the level that skips it isn't settled.", "A hybrid can put a charge's structures and spins in another order than r²SCAN does, and tends to favour bonds between anions. So any other one that r²SCAN had relaxed was to be repeated too, if by r²SCAN's differences of energy it would come within 0.2 eV of being stable in HSE06, or within 0.8 eV where it has more such bonds than r²SCAN's choice. That added six runs, at a charge of +2, +1, 0, −1 and −3. For the charge of +1, another structure lies 0.03 eV below the first one that HSE06 ran, and takes its place. r²SCAN had put it 0.10 eV above its own choice. For the charge of −1, a state with one more such bond and no unpaired electron lies 0.14 eV below the first one that HSE06 ran, and takes its place. r²SCAN had put it 0.07 eV above its own choice. For the charge of −3, a state with one more such bond and no unpaired electron lies 0.13 eV below the first one that HSE06 ran, and takes its place. r²SCAN had put it about as low as its own choice.", "As the Fermi level rises through the gap, the defect's charge seems to go from +3 to +2, then +1, then 0, then −2, then −5. (+3/+2) lies 0.94 eV above the valence-band top and 5.34 eV below the conduction-band bottom. (+2/+1) lies 1.87 eV above the valence-band top and 4.41 eV below the conduction-band bottom. (+1/0) lies 2.81 eV above the valence-band top and 3.47 eV below the conduction-band bottom. (0/−2) isn't settled, and came out 3.00 eV above the valence-band top and 3.27 eV below the conduction-band bottom. It takes more than one electron at once, but there the charge −1 lies 0.01 eV higher, so near that a negative U isn't shown. (−2/−5) lies 3.42 eV above the valence-band top and 2.86 eV below the conduction-band bottom. It takes more than one electron at once (negative U), and there the charge −3 lies 0.23 eV higher and −4 lies 0.54 eV higher.", "Counting from the valence-band top, the study from r²SCAN's energies, in the same gap, has (+3/+2) at 0.92 eV; (+2/+1) at 2.17 eV; (+1/0) at 2.62 eV; (0/−2) at 2.96 eV; (−2/−5) at 3.32 eV.", "At a charge of −5, its 4 nearest O (at first 1.70 Å away) move about 0.45 Å outwards. At a charge of −2, with one unpaired electron and 94% of the atoms' spin on two O, one O atom nearby moves 1.7 Å, and then has 1 O at 1.35 Å, while one other O atom moves 0.9 Å away from the site. At a charge of 0, with one unpaired electron and 74% of the atoms' spin on two O, one O atom nearby moves 1.8 Å, into the empty site, and then has 2 O at 1.37 Å. At a charge of +1, one O atom nearby moves 1.5 Å, into the empty site, and then has 2 O at 1.42 Å, while one other O atom moves 1.4 Å, and 4 atoms have between them formed 3 O–O bonds of 1.43 Å. At a charge of +2, with one unpaired electron and 86% of the atoms' spin on three O, one O atom nearby moves 2.1 Å, into the empty site, and then has 1 O at 1.30 Å, while one other O atom moves 1.4 Å towards the site, and 4 atoms have between them formed 2 O–O bonds of 1.30 Å. At a charge of +3, with two unpaired electrons and 74% of the atoms' spin on two O, one O atom nearby moves 1.9 Å, into the empty site, and then has 1 O at 1.23 Å, while one other O atom moves 1.4 Å, and 4 atoms have between them formed 2 O–O bonds of 1.23 Å.", "At a charge of +2, HSE06 leaves a force of 1.7 eV/Å, net of any in the perfect cell, on an atom, so that state might gain up to some tenths of an eV by relaxing.", "At a charge of −3 or above, the vacancy's holes can bond the anions around it in many ways. So further starting structures brought those anions together, or moved one towards the empty site. The most promising new structures, if any, were also relaxed in r²SCAN, and count where it finds them clearly lower. A still lower one isn't ruled out. Much of the conduction-band bottom lies on La, whose 4f levels r²SCAN misplaces, so the defect's levels are less sure than usual. At a charge of −5 the correction for the cell's size is 4.4 eV. It takes the charge as a point, and hasn't been tested here at so high a charge, so what rests on that state is less sure than usual.", "HSE06 often makes so wide a gap too narrow, by a few tenths of an eV or, in the widest, by over 2 eV, so levels may lie further from one edge or both than is given, and one just inside the true gap may be missed.", "The remaining notes are on the crystal's structure and ground state.", "The crystal lies 8 meV per atom above another structure of this formula, one from the Materials Project in space group P2_1/c."], "on_the_method": {"known_error": "This sort of defect wasn't checked systematically, but donors' levels deeper than 0.1 eV were 0.3 eV from measured ones on average, and anion vacancies' 0.5 eV."}}, "run_times": {"this_property": ["Our DFT code, r²SCAN single point (12 atoms, 75 k-points): 8 s on 4 vCPUs (Intel Xeon).", "Our DFT code, HSE06 single point with band energies (12 atoms, 32 k-points, bands at 4 k-points): 36 s on 16 vCPUs (Intel Xeon).", "Our DFT code, r²SCAN single point with band energies (12 atoms, 128 k-points, bands at 4 k-points): 7 s on 4 vCPUs (Intel Xeon).", "Our DFT code, r²SCAN DFPT Γ-point phonons, permittivity and Born charges with their ground state (12 atoms, 75 k-points, further k-points of its own for the field's response): 13 s on 16 vCPUs (AMD EPYC).", "pydefect, finite-size charge corrections, 86 runs: 1 to 3 s each on 4 vCPUs, summing to 3.0 min.", "Its runs, timed or not, include those on the perfect crystal, and the semilocal search for the defect's structures."]}}